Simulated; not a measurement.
{"formula": "LiLuNiSn", "space_group": "F-43m", "property": "relaxed structure and formation energy", "method": {"name": "r²SCAN", "program": "dft", "known_error": "On alloys and other crystals with few anions or none in our tests, it missed measured formation enthalpies by 0.05 eV per atom and volumes by 1.5% on average. Its competing phases and elements may have used any of our builds. Put on one zero, their energies agreed within 0.13 meV per atom in nine of ten, but about one magnetic run in fifty ended in another state."}, "notes": ["A learned potential took the relaxation's first steps, and DFT finished it. No distortion of lower symmetry was looked for, except any that an order of spins or orbitals brings, so the crystal may be unstable against one.", "The values with spin–orbit coupling rest on a further run, with no atom moved. All the others leave it out.", "The hull is built from a list of measured and predicted phases of these elements, in the same method. Most of those were relaxed by a learned potential and then loosely by DFT, which in a few left the potential's cell as it was.", "In our tests the cohesive energies of 22 transition metals missed by 0.4 eV per atom on average, and a compound carries its elements' errors in proportion.", "Our list of phases has no other structure of this formula, so none was compared.", "In an intermetallic compound, boride, carbide or silicide of a transition metal, the gap in r²SCAN can be too wide as well as too narrow."], "caution": "Some of these results are doubtful; see the notes after them.", "values": {"formation_energy_eV_per_atom": -0.591, "energy_above_hull_meV_per_atom": 0, "cohesive_energy_eV_per_atom": 4.05, "band_gap_eV": 0.49, "gap_is_direct": false, "least_direct_gap_eV": 1.01, "density_g_per_cm3": 9.02, "volume_Å3_per_atom": 16.54, "magnetic_order": "none", "formation_energy_with_spin_orbit_eV_per_atom": -0.593, "band_gap_with_spin_orbit_eV": 0.47, "least_direct_gap_with_spin_orbit_eV": 0.98, "dimensions_of_bonding": 3, "is_polar": false, "nearest_neighbours_Å": {"Li–Lu": 2.78, "Li–Sn": 2.78, "Lu–Ni": 2.78}, "neighbours": {"Li": "4 Lu at 2.78 Å, 4 Sn at 2.78 Å and 6 Ni at 3.21 Å", "Lu": "4 Li at 2.78 Å, 4 Ni at 2.78 Å and 6 Sn at 3.21 Å", "Ni": "4 Lu at 2.78 Å, 4 Sn at 2.78 Å and 6 Li at 3.21 Å", "Sn": "4 Li at 2.78 Å, 4 Ni at 2.78 Å and 6 Lu at 3.21 Å"}, "lowest_mixture_of_other_formulas": [{"formula": "LuNiSn", "space_group": "Pnma", "share_of_atoms": 0.375, "formation_energy_eV_per_atom": -0.661, "structure_is_from": "the Materials Project"}, {"formula": "Li3Sn", "space_group": "R-3m", "share_of_atoms": 0.25, "formation_energy_eV_per_atom": -0.432, "structure_is_from": "our own calculations"}, {"formula": "LuNi2", "space_group": "Fd-3m", "share_of_atoms": 0.188, "formation_energy_eV_per_atom": -0.464, "structure_is_from": "the Materials Project"}, {"formula": "LiLuSn", "space_group": "P6_3mc", "share_of_atoms": 0.188, "formation_energy_eV_per_atom": -0.67, "structure_is_from": "the Materials Project"}], "energy_above_that_mixture_meV_per_atom": -23}, "structure": {"cell": {"a": 6.42}, "sites": [["Li", "4a", 0, 0, 0], ["Lu", "4c", 0.25, 0.25, 0.25], ["Ni", "4b", 0.5, 0.5, 0.5], ["Sn", "4d", 0.75, 0.75, 0.75]], "relaxed_in": "r²SCAN", "before_relaxation": {"source": "a calculated one from the Open Quantum Materials Database", "space_group": "F-43m", "cell": {"a": 6.438}, "sites": [["Li", "4a", 0, 0, 0], ["Lu", "4c", 0.25, 0.25, 0.25], ["Ni", "4b", 0.5, 0.5, 0.5], ["Sn", "4d", 0.75, 0.75, 0.75]]}}, "notes_on_the_results": {"notes": ["With a gap as narrow as this crystal's, r²SCAN can put the wrong valley lowest, as it does in Ge.", "The formation energy is relative to bcc Li, hcp Lu (ferromagnetic in r²SCAN, unlike the real metal; the moments lower that metal by about 25 meV per Lu atom), ferromagnetic fcc Ni and grey Sn.", "The relaxed crystal is itself among the listed phases, one from Alexandria.", "No moments survive from a start with parallel spins.", "The band gap is indirect, from a point near k = (0.25, 0.25, 0) to a point near k = (0.67, 0, 0). The least direct gap lies at a point near k = (0.25, 0.25, 0). Here k is in the reciprocal axes of the conventional cell."]}, "run_times": {"relaxation_and_ground_state": ["The learned potential PET-OMat, first guess at the structure, which DFT may not use (4 atoms): 13 s on 4 vCPUs (Intel Xeon).", "r²SCAN single point, 3 runs (4 atoms): from 5 s (5×5×5 k-mesh, spin-polarised) to 5 s (6×6×6 k-mesh) on 4 vCPUs (Intel Xeon), summing to 15 s.", "r²SCAN relaxation (4 atoms, 7×7×7 k-mesh, 4 steps): 8 s on 4 vCPUs (Intel Xeon).", "r²SCAN single point with band energies, 3 runs (4 atoms, 7×7×7 k-mesh): from 7 s (bands at 29 k-points) to 12 s (bands at 74 k-points) on 4 vCPUs (Intel Xeon), summing to 27 s.", "r²SCAN+SOC single point with band energies (4 atoms, 6×6×6 k-mesh, bands at 9 k-points): 8 s on 4 vCPUs (Intel Xeon).", "Together these used 4.7 vCPU-minutes."]}}